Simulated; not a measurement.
{"formula": "Ti6Fe7Al16", "space_group": "Fm-3m", "property": "orbital make-up of the electronic states", "method": {"name": "r²SCAN, with Löwdin's projections of the states", "program": "our DFT code", "known_error": "In our tests on 61 crystals, our DFT code and VASP agreed within 0.05 eV on a centre and 1 point on a share nine times in ten, but another choice of orbitals often changes a share by 10 to 60% of itself, and typically moves a centre by 0.1 eV, or by 0.3 for an early metal's d and 0.7 for a metal's p."}, "notes": ["Our DFT code projects the states on free atoms' orbitals, made orthogonal by Löwdin's method, and our own script averages over energy, so counts and shares are approximate.", "A shell's centre is the mean energy of the middle 80% of its filled states, over all its element's atoms, and its marks are the means around their 10% and 90% points. Its count includes its share of the bonds, so a formally empty shell has one too.", "Energies are from the Fermi level, and states are counted down to −12 eV, or −17 for Ti 3d and Al 3p. A shell may have gaps between its marks, so its centre is a mean and needn't be a level. Weight in a distant band can pull a mark far out, and the centre too.", "Densities of states are of both spins, and are converged to about 5%, except beside narrow peaks and in dips. Those at the Fermi level are averaged over about 0.1 eV, so beside a steep edge they take in its tail.", "The rest of the states lies in shells that aren't named, such as most elements' outer s, or in no orbital, as between the atoms. Most metals' empty p shells aren't projected on, so their neighbours' counts and shares take in part of that weight.", "The remaining notes are on the crystal's structure and ground state.", "r²SCAN puts the magnetic metals Cr, Fe and Co too low in energy beside many of their compounds, so one that has been made can seem unstable, most of all where that element is among its competing phases.", "r²SCAN can give a metal moments that are too large, or that the real one lacks, and can choose the wrong order."], "caution": "The crystal's structure or ground state is in some doubt; see the notes after the results.", "structure": {"cell": {"a": 11.856}, "sites": [["Ti", "24e", 0.2953, 0, 0], ["Fe", "4a", 0, 0, 0], ["Fe", "24d", 0, 0.25, 0.25], ["Al", "32f", 0.1188, 0.1188, 0.1188], ["Al", "32f", 0.3408, 0.3408, 0.3408]], "relaxed_in": "r²SCAN", "starting_structure": "a calculated one from the Materials Project"}, "values": {"filled_shells": {"Ti 3d": {"electrons_per_atom": 2.9, "centre_eV": -1.4, "lower_mark_eV": -4.1, "upper_mark_eV": -0.3}, "Fe 3d": {"electrons_per_atom": 7.0, "centre_eV": -2.06, "lower_mark_eV": -3.9, "upper_mark_eV": -0.6}, "Al 3p": {"electrons_per_atom": 2.4, "centre_eV": -3.58, "lower_mark_eV": -7.6, "upper_mark_eV": -0.9}}, "states_at_the_fermi_level_per_eV_per_atom": 0.46, "mean_states_per_eV_per_atom_in_ranges_from_the_fermi_level": {"−1.5 to 0 eV": 0.86, "−0.3 to 0 eV": 0.59, "0 to 0.3 eV": 0.52, "0 to 1.5 eV": 0.67}, "shares_at_the_fermi_level_percent": {"Ti 3d": 40, "Fe 3d": 34, "Al 3p": 19, "the rest": 7}, "states_at_the_fermi_level_per_eV_per_atom_of_its_element": {"Ti 3d": 0.9, "Fe 3d": 0.65, "Al 3p": 0.16}}, "ground_state": {"method": "r²SCAN", "program": "our DFT code", "energy_above_hull_meV_per_atom": 51, "magnetic_order": "ferrimagnetic"}, "notes_on_the_results": {"notes": ["Within 1.5 eV of the Fermi level the density of states, per eV and atom and averaged over about 0.1 eV, is highest (1.02) at −0.50 eV. Within 1.5 eV of the Fermi level it is lowest (0.46) at the Fermi level.", "The remaining notes are on the crystal's structure and ground state.", "A non-collinear magnetic order, of which none was calculated, is likely to be lower.", "In its magnetic order, a distortion strains the crystal by up to 0.8% and shifts atoms by up to 0.05 Å, which is averaged out in the structure that is given."]}, "run_times": {"this_property": ["Our DFT code, r²SCAN single point with density of states (29 atoms, 6×6×6 k-mesh, 11×11×11 k-mesh for the density of states, spin-polarised): 1.9 min on 16 vCPUs (AMD EPYC)."]}}